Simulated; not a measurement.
{"formula": "Mg2Pd4CuSb", "space_group": "R-3m", "property": "optical response and colour of a metal", "method": {"name": "r²SCAN", "program": "dft", "known_error": "In our tests on 21 metals, its reflectance near 633 nm missed the measured one by 4 percentage points in the median, but by 19 to 28 in copper, TiN and AuAl₂, and in an earlier test by 38 in VN."}, "notes": ["The spectrum is that of independent particles, without local fields or spin–orbit coupling. The free electrons' damping isn't calculated, but taken as 0.1 eV. The transitions between bands are smeared by 0.1 eV, and their lifetimes, which would smooth peaks and dips, are left out.", "A reflectance is a flat surface's at normal incidence, and the colour is that of its mirror reflection in daylight. They and ε are means over polarisations. The film is free-standing and has that mean ε, and the sunlight is AM1.5G. The sphere is far smaller than the wavelength, and a value for a range is a mean over photon energy.", "The lowest plasmon is taken as the first energy at which ε₁ rises through zero with an ε₂ under 2, or under 5 if that zero is sharp. The strongest peak of energy loss can lie far higher. Over 8 eV ε₁ often grazes zero, so the plasmon can be many eV wide, and another zero could have counted. Its energy hasn't been tested against measurement."], "structure": {"cell": {"a": 4.436, "c": 22.037}, "sites": [["Mg", "6c", 0, 0, 0.2557], ["Pd", "6c", 0, 0, 0.1213], ["Pd", "6c", 0, 0, 0.374], ["Cu", "3a", 0, 0, 0], ["Sb", "3b", 0, 0, 0.5]], "relaxed_in": "r²SCAN", "starting_structure": "a calculated one from the Alexandria database"}, "values": {"unscreened_plasma_energy_of_free_electrons_eV": 4.97, "least_unscreened_plasma_energy_over_polarisations_eV": 3.68, "polarisation_of_plasmon_and_onset": "across c", "lowest_plasmon_eV": 14.75, "interband_onset_eV": null, "reflectance_percent": {"450 nm": 41, "550 nm": 54, "633 nm": 58, "650 nm": 59}, "permittivity_at_633_nm": {"ε1": -6.7, "ε2": 13}, "interband_ε2": {"0.5 eV": 65, "0.75 eV": 58, "1 eV": 31, "1.25 eV": 18, "1.5 eV": 16, "2 eV": 12, "3 eV": 9.3, "5 eV": 6.7}, "plasmonic_quality_−ε1/ε2_at_633_nm": 0.53, "colour_CIELAB": {"L*": 78, "a*": 1, "b*": 12, "C*": 12}, "sunlight_absorbed_by_an_opaque_piece_percent": 37, "daylight_through_a_10_nm_film_percent": 38, "width_of_hyperbolic_range_eV": 0.0, "absorption_of_a_small_sphere_in_water_um2_per_um3": {"400 to 700 nm": 25, "700 to 1350 nm": 6.1}, "mean_interband_ε2_from_800_to_2500_nm": 36}, "ground_state": {"method": "r²SCAN", "program": "dft", "energy_above_hull_meV_per_atom": 46, "magnetic_order": "none"}, "notes_on_the_results": {"notes": ["The free electrons' plasma energy is 4.97 eV (5.5 across c and 3.7 along c). The plasmon is given for light polarised across c, where the crystal conducts best. That polarisation's ε₁ first rises through zero at 2.57 eV, but with an ε₂ of 8.2 that is too damped to count as a plasmon. The lowest zero that is sharp, or has little loss, is the plasmon at 14.75 eV.", "For light polarised across c, the ε₂ of the transitions between bands is already over 1 at 0.3 eV, the lowest energy that is looked at, so no onset is given. A clear window, in which it stays under 1 just above the plasmon, is looked for only where the plasmon lies under 5 eV.", "At 633 nm, by axis, ε is −4.4 + 10i across c and −11 + 17i along c. Depending on the polarisation, it reflects 54% across c and 67% along c, a contrast of 13 points.", "The absorption of a small sphere of it in water has no strong, clear peak between 0.5 and 5 eV, but rises to 64 μm² per μm³ by 5 eV. The sphere's plasmon needs ε₁ near −3.5 and a small ε₂.", "From 2.57 eV to 3.02 eV, ε₁ is negative for one polarisation and positive for another, and that is the widest of several such stretches. But to count as hyperbolic it has to be larger in size than ε₂ in both, and no such range is 0.05 eV wide. Within that stretch it comes nearest at 2.76 eV, where ε is 1.8 + 9.5i across c and −2.9 + 7.4i along c."]}, "run_times": {"this_property": ["r²SCAN single point with independent-particle optics (8 atoms, 500 k-points, 124 bands, k·p interpolation between the k-points): 92 s on 4 vCPUs (AMD EPYC)."]}}